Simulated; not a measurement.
{"formula": "AgBSe2", "space_group": "I-42d", "property": "electric field gradients and quadrupole couplings", "method": {"name": "r²SCAN", "program": "dft", "known_error": "In our tests on 74 crystals, 83 quadrupole couplings of various elements lay typically 10% from the measured ones, and within 25% four times in five, though small ones can be far off."}, "notes": ["The gradients are for atoms at rest. Vzz is the tensor's principal value of largest size. A coupling is the size of eQVzz/h, for the isotope's tabulated quadrupole moment Q (Stone, IAEA, INDC(NDS)-0833, 2021).", "The remaining notes are on the crystal's structure and ground state.", "r²SCAN puts Cu's and Ag's filled d levels too high, so such a compound's gap is typically 0.6 to 1.1 eV too narrow, and can close."], "caution": "Some of these results are doubtful; see the notes after them.", "structure": {"cell": {"a": 5.79, "c": 9.119}, "sites": [["Ag", "4a", 0, 0, 0], ["B", "4b", 0, 0, 0.5], ["Se", "8d", 0.3302, 0.25, 0.125]], "relaxed_in": "r²SCAN", "starting_structure": "a calculated one from the Alexandria database"}, "values": {"sites": {"Ag": {"Vzz_1e21_V_per_m2": 9.89, "asymmetry": 0.0}, "B": {"Vzz_1e21_V_per_m2": 0.091, "asymmetry": 0.0, "Vzz_axis": "along c", "isotope": "11B", "quadrupole_coupling_size_MHz": 0.089, "highest_NQR_line_MHz": 0.045}, "Se": {"Vzz_1e21_V_per_m2": -26.6, "asymmetry": 0.84}}}, "ground_state": {"method": "r²SCAN", "program": "dft", "energy_above_hull_meV_per_atom": 54, "magnetic_order": "none"}, "notes_on_the_results": {"notes": ["By Löwdin's projections, B's p orbital along the axis of Vzz holds 0.77 electrons, and the two across it 0.78 each on average. These counts move charge from anions to cations, so they compare only between sites with like neighbours, and to about 0.03 electron. In our tests an imbalance of under 0.2 electron followed the gradient poorly.", "Where the asymmetry is near 1, Vzz's sign and axis say little."]}, "run_times": {"this_property": ["r²SCAN single point with electric field gradients (8 atoms, 245 k-points): 6 s on 4 vCPUs (AMD EPYC).", "r²SCAN single point (8 atoms, 245 k-points): 6 s on 4 vCPUs (AMD EPYC).", "Together these used 48 vCPU-seconds."]}}